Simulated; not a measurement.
{"formula": "C12H10CoKN10", "space_group": "C2/c", "property": "electric field gradients and quadrupole couplings", "method": {"name": "r²SCAN+rVV10", "program": "dft", "known_error": "In our tests on 74 crystals, 83 quadrupole couplings of various elements lay typically 10% from the measured ones, and within 25% four times in five, though small ones can be far off."}, "notes": ["The gradients are for atoms at rest. Vzz is the tensor's principal value of largest size. A coupling is the size of eQVzz/h, for the isotope's tabulated quadrupole moment Q (Stone, IAEA, INDC(NDS)-0833, 2021). A site's number counts its element's sites in the structure's order.", "Our tests had no ²H, and no ¹⁴N in a molecule. Where water or a CH₃, NH₃ or NH₄ group turns, a measured coupling is an average, and can be far smaller.", "The remaining notes are on the crystal's structure and ground state.", "The gap in r²SCAN+rVV10 is typically 20 to 30% too narrow, by our tests."], "structure": {"cell": {"a": 13.161, "b": 8.715, "c": 14.898, "beta": 111.92}, "sites": [["K", "4e", 0, 0.2478, 0.25], ["Co", "4c", 0.25, 0.25, 0], ["C", "8f", 0.118, 0.3494, 0.568], ["C", "8f", 0.12, 0.2228, 0.6971], ["C", "8f", 0.1248, 0.1185, 0.6311], ["C", "8f", 0.1598, 0.273, 0.0715], ["C", "8f", 0.1665, 0.0858, 0.9291], ["C", "8f", 0.1676, 0.3961, 0.9087], ["N", "8f", 0.1077, 0.2902, 0.119], ["N", "8f", 0.1208, 0.022, 0.3871], ["N", "8f", 0.1166, 0.3649, 0.6563], ["N", "8f", 0.1208, 0.4913, 0.8541], ["N", "8f", 0.1236, 0.2004, 0.552], ["H", "8f", 0.114, 0.44, 0.5178], ["H", "8f", 0.1112, 0.467, 0.687], ["H", "8f", 0.1178, 0.2082, 0.7678], ["H", "8f", 0.1227, 0.1523, 0.4889], ["H", "8f", 0.1279, -0.0049, 0.633]], "relaxed_in": "r²SCAN+rVV10", "starting_structure": "a measured one from the Crystallography Open Database"}, "values": {"sites": {"K": {"Vzz_1e21_V_per_m2": 1.3, "asymmetry": 0.34, "isotope": "39K", "quadrupole_coupling_size_MHz": 1.9, "highest_NQR_line_MHz": 0.969}, "Co": {"Vzz_1e21_V_per_m2": -0.39, "asymmetry": 0.79, "Vzz_axis": "at 59° to its shortest bond (to C)", "isotope": "59Co", "quadrupole_coupling_size_MHz": 3.99, "highest_NQR_line_MHz": 0.798}, "C1": {"Vzz_1e21_V_per_m2": -2.19, "asymmetry": 0.08}, "C2": {"Vzz_1e21_V_per_m2": -2.73, "asymmetry": 0.38}, "C3": {"Vzz_1e21_V_per_m2": -2.68, "asymmetry": 0.34}, "C4": {"Vzz_1e21_V_per_m2": -5.46, "asymmetry": 0.05}, "C5": {"Vzz_1e21_V_per_m2": -5.66, "asymmetry": 0.09}, "C6": {"Vzz_1e21_V_per_m2": -5.36, "asymmetry": 0.04}, "N1": {"Vzz_1e21_V_per_m2": -7.15, "asymmetry": 0.04, "isotope": "14N", "quadrupole_coupling_size_MHz": 3.53, "highest_NQR_line_MHz": 2.69}, "N2": {"Vzz_1e21_V_per_m2": -6.98, "asymmetry": 0.05, "isotope": "14N", "quadrupole_coupling_size_MHz": 3.45, "highest_NQR_line_MHz": 2.63}, "N3": {"Vzz_1e21_V_per_m2": -3.58, "asymmetry": 0.5, "isotope": "14N", "quadrupole_coupling_size_MHz": 1.77, "highest_NQR_line_MHz": 1.55}, "N4": {"Vzz_1e21_V_per_m2": -7.3, "asymmetry": 0.04, "isotope": "14N", "quadrupole_coupling_size_MHz": 3.61, "highest_NQR_line_MHz": 2.74}, "N5": {"Vzz_1e21_V_per_m2": -3.33, "asymmetry": 0.76, "isotope": "14N", "quadrupole_coupling_size_MHz": 1.65, "highest_NQR_line_MHz": 1.55}, "H1": {"Vzz_1e21_V_per_m2": 2.86, "asymmetry": 0.09, "isotope": "2H", "quadrupole_coupling_size_MHz": 0.198, "highest_NQR_line_MHz": 0.152}, "H2": {"Vzz_1e21_V_per_m2": 3.39, "asymmetry": 0.1, "isotope": "2H", "quadrupole_coupling_size_MHz": 0.234, "highest_NQR_line_MHz": 0.182}, "H3": {"Vzz_1e21_V_per_m2": 2.99, "asymmetry": 0.08, "isotope": "2H", "quadrupole_coupling_size_MHz": 0.206, "highest_NQR_line_MHz": 0.159}, "H4": {"Vzz_1e21_V_per_m2": 2.91, "asymmetry": 0.15, "isotope": "2H", "quadrupole_coupling_size_MHz": 0.201, "highest_NQR_line_MHz": 0.158}, "H5": {"Vzz_1e21_V_per_m2": 2.88, "asymmetry": 0.1, "isotope": "2H", "quadrupole_coupling_size_MHz": 0.199, "highest_NQR_line_MHz": 0.154}}}, "ground_state": {"method": "r²SCAN+rVV10", "program": "dft", "energy_above_hull_meV_per_atom": 200, "magnetic_order": "none"}, "notes_on_the_results": {"notes": ["By Löwdin's projections, Co's d orbitals hold 7.61 electrons, and dxy + dx²−y² − (dxz + dyz)/2 − dz² is −0.03, with z along the axis of Vzz. These counts move charge from anions to cations, so they compare only between sites with like neighbours, and to about 0.03 electron. A positive imbalance makes Vzz more positive, but uneven p orbitals, which aren't counted, often outweigh it."]}, "run_times": {"this_property": ["r²SCAN+rVV10 single point with electric field gradients (68 atoms, 63 k-points): 32 s on 16 vCPUs (AMD EPYC).", "r²SCAN+rVV10 single point (68 atoms, 63 k-points): 47 s on 16 vCPUs (AMD EPYC).", "Together these used 21 vCPU-minutes."]}}